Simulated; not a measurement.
{"formula": "LuBi", "space_group": "Fm-3m", "property": "Seebeck coefficient against doping and temperature", "of": {"carriers": "electrons"}, "method": {"name": "Boltzmann equation at a constant relaxation time, on HSE06's bands with spin–orbit coupling, as our own script fitted them to its levels and r²SCAN's", "program": "The DFT code and BoltzTraP2 26.3.1", "known_error": "In our tests on five undoped semimetals at 300 K, it had the wrong sign in two, and missed the measured coefficients by 8 to 79 μV/K, while it gave another, Fe₂VAl, a false gap of about 1 eV. In later tests with the DFT code on ScAs and WSi₂, whose bands overlap by over 1 eV, it had the right signs, and missed their small coefficients by up to 7 μV/K. Our only test on a doped crystal whose bands overlap by over 0.1 eV in r²SCAN was Cu₃SbSe₄, which is really a semiconductor, and there it missed measured coefficients by up to 370 μV/K."}, "notes": ["Each mass is that of one parabolic band with as many electrons and the same conductivity or Seebeck coefficient. Those are of the electrons alone, and count the undoped crystal's own among them.", "While one sign of carrier conducts, the coefficient depends on how the relaxation time changes with energy, and not on its length. The second set of values has scattering in proportion to the density of states, which in doped crystals missed measurements by more, nearly always falling short, and sometimes had the wrong sign. Among undoped semimetals it had the measured sign in CoSi, NbP, NbAs, TaAs and ScAs, but on r²SCAN's bands not in Fe₂VAl.", "Doping only moves the Fermi level in the static crystal's bands, which is crude at 10²¹ per cm³. Phonon drag and polarons are left out, and whether the crystal can be so doped or so heated isn't calculated."], "caution": "Some of these results are doubtful; see the notes after them.", "structure": {"cell": {"a": 6.168}, "sites": [["Lu", "4a", 0, 0, 0], ["Bi", "4b", 0.5, 0.5, 0.5]], "relaxed_in": "r²SCAN+rVV10", "starting_structure": "a calculated one from the Materials Project"}, "values": {"net_doping_per_cm3": [1e+18, 1e+19, 1e+20, 1e+21], "seebeck_coefficient_microvolt_per_K": {"300 K": [-7, -7, -7, -8], "600 K": [-14, -14, -14, -15], "900 K": [-19, -19, -20, -23]}, "seebeck_coefficient_with_scattering_by_density_of_states_microvolt_per_K": {"300 K": [-1, -1, -1, -1], "600 K": [-3, -3, -3, -2], "900 K": [-3, -3, -3, -3]}, "conductivity_over_relaxation_time_1e18_per_ohm_m_s": {"300 K": [150, 150, 160, 190], "600 K": [150, 150, 160, 190], "900 K": [150, 150, 160, 190]}, "undoped_seebeck_coefficient_microvolt_per_K": {"300 K": -7, "600 K": -14, "900 K": -19}, "undoped_seebeck_coefficient_with_scattering_by_density_of_states_microvolt_per_K": {"300 K": -1, "600 K": -3, "900 K": -3}, "undoped_conductivity_over_relaxation_time_1e18_per_ohm_m_s": {"300 K": 150, "600 K": 150, "900 K": 150}, "undoped_carriers_of_each_sign_per_cm3": {"300 K": 6.8e+20, "600 K": 6.9e+20, "900 K": 7.1e+20}, "fermi_level_above_the_conduction_band_bottom_eV": {"300 K": [0.51, 0.51, 0.54, 0.72], "600 K": [0.51, 0.51, 0.53, 0.72], "900 K": [0.51, 0.51, 0.53, 0.72]}, "conductivity_mass_in_electron_masses": {"300 K": [0.25, 0.25, 0.25, 0.3], "600 K": [0.25, 0.25, 0.26, 0.3], "900 K": [0.26, 0.26, 0.26, 0.31]}, "seebeck_mass_in_electron_masses": {"300 K": [0.55, 0.55, 0.56, 0.66], "600 K": [0.55, 0.56, 0.57, 0.66], "900 K": [0.57, 0.57, 0.58, 0.67]}, "highest_power_factor_over_relaxation_time_1e10_W_per_m_K2_s": {"300 K": 1.1, "600 K": 4.4, "900 K": 9.8}, "doping_at_that_power_factor_per_cm3": {"300 K": 1e+21, "600 K": 1e+21, "900 K": 1e+21}, "seebeck_coefficient_at_that_power_factor_microvolt_per_K": {"300 K": -8, "600 K": -15, "900 K": -23}, "overlap_of_these_bands_eV": 1.78}, "ground_state": {"method": "r²SCAN+rVV10", "program": "dft", "energy_above_hull_meV_per_atom": 0, "magnetic_order": "none"}, "notes_on_the_results": {"notes": ["The bands are r²SCAN's, corrected by a fit to HSE06's own levels at 58 k-points. Near the edges the fit misses a point that is left out of it by about 2 meV, on average.", "The bands have an overlap of 1.78 eV, against an overlap of 1.52 eV in r²SCAN with spin–orbit coupling. A narrow gap or an overlap can change much with the method, and these results with it.", "Within 0.3 eV of their bottom, the conduction bands have minima at X (3 valleys). Valleys with a barrier of under 15 meV between them count as one.", "BoltzTraP2 interpolated the bands from 640 k-points that symmetry leaves distinct, and misses further points in and around the overlap by about 1 meV.", "If the real crystal has a gap, even HSE06 may leave it too narrow or closed, since the structure was relaxed without one, which can move the bonds that set it.", "The undoped crystal's own electrons and holes change the coefficient by 10 μV/K or more up to 10²¹ per cm³ at 300 K, up to 10²¹ at 600 K and up to 10²¹ at 900 K, and the second set's often at heavier doping and lower temperature too. Those values hang on the overlap, and on giving electrons and holes the same relaxation time.", "The undoped values hang on the overlap, and the coefficient above all on the assumption that electrons and holes have the same relaxation time.", "The highest power factor is sought among the dopings of 10¹⁷ to 10²¹ per cm³ that give the coefficient the carriers' own sign, and leave the Fermi level within 0.5 eV of the overlap. At 300, 600 and 900 K it is still rising at one of those limits. At 300, 600 and 900 K its coefficient is under 100 μV/K in size, so the carriers' own conduction of heat would leave a poor thermoelectric.", "The remaining notes are on the crystal's structure and ground state.", "Spin–orbit coupling takes the ground state's density of states at the Fermi level from 0.11 to 0.14 per eV per atom."]}, "run_times": {"this_property": ["r²SCAN single point, 2 runs (2 atoms): 5 s (6×6×6 k-mesh) and 6 s (15×15×15 k-mesh) on 4 vCPUs (AMD EPYC).", "r²SCAN single point with band energies (2 atoms, 9×9×9 k-mesh, bands at 132 k-points): 6 s on 4 vCPUs (AMD EPYC).", "r²SCAN+SOC single point with band energies, 6 runs (2 atoms, 1,024 k-points): from 8 s (bands at 10 k-points) to 35 s (bands at 238 k-points) on 4 vCPUs (Intel Xeon), summing to 1.9 min.", "Gaussian-process model of a hybrid's correction to the bands, 3 runs: 1 to 2 s each on 4 vCPUs (AMD EPYC), summing to 4 s.", "HSE06+SOC single point with band energies, 2 runs (2 atoms, 5×5×5 k-mesh, light settings): 18 s (bands at 28 k-points) and 20 s (bands at 20 k-points) on 16 vCPUs.", "BoltzTraP2, band interpolation and Boltzmann transport (2 atoms, 8 bands, 640 irreducible k-points): 34 s on 4 vCPUs (AMD EPYC).", "BoltzTraP2, band interpolation and search for valleys (2 atoms, 8 bands, 640 irreducible k-points): 32 s on 4 vCPUs (AMD EPYC).", "Together these used 23 vCPU-minutes."]}}